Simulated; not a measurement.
{"film": "amorphous Si₄O₅N₂", "guest": "Ga", "method": "Plane-wave PAW DFT in our DFT code, at Γ, in fixed periodic cells with one added atom of the guest. Many starts were proposed by a learned potential, and r²SCAN found every structure here, with a cutoff of 330 eV, coarse grids and a held total spin. Energies are single points at those structures, with a free spin and the program's search for lower electronic states, in r²SCAN, r²SCAN+rVV10 and PBEsol at 570 eV, and in HSE06 and DD-PBE0 at 510 eV. (The cutoffs are smooth, and the program's warnings quote their upper ends, 10% higher.) Another method may prefer another site, spin or path than r²SCAN's. DD-PBE0 is PBE0 with 1/ε∞ of exact exchange, here 0.39. A full shell with a wide gap was tested for a magnetic state only in r²SCAN. There is no spin–orbit coupling, and no thermal or zero-point term. A cell's highest filled and lowest empty Kohn–Sham levels are given where they lie at the guest, shifted for its images, which can put them outside the gap.", "cells": "The film is modelled by 6 periodic cells, with no surface, which were chosen from 32 for a low energy, a wide gap and few dangling bonds. First learned NEP potentials quenched them from the melt at a median rate of about 4 K/ps and a chosen density, with springs against gas molecules, and the learned PET-MAD-S 1.6 annealed those. r²SCAN, in an earlier build of our DFT code, then aged each by keeping whichever of over 100 local disturbances lowered it, and r²SCAN+rVV10 relaxed it to zero stress. This record uses 2 of them.", "check_against_measurements": "We found no measured energy of solution or charge level to check these against. Ten ions' bonds in silica, two silicate glasses and As₂Se₃ were a mean of 3.7% from those in X-ray absorption, and mostly too long, which missed our mark of 3%. The measured ions have compensating charges nearby, which these lack, and six are in a glass of another composition.", "known_errors": "Cells scatter by a median 0.14 eV, and in 10 trials another seed's first search moved the stablest energy by a mean of 0.15 eV (each about 6% of a typical one), and at worst by 0.65 eV. In cells four times as large, 9 energies at charge +1 moved by a mean of 0.02 eV (about 1%), 16 at +2 by 0.10 eV (2%), and 10 at higher charges by 0.25 eV (5%), and at worst by 0.53 eV. About a tenth of charged sites have a potential that is centred away from the guest, and can be further off. VASP's r²SCAN, at the same structures, differed from 21 energies of solution by a mean of 0.04 eV (1.5%). A search twice as hard found a site over 0.1 eV lower for 16 of 81 charges, and ended that much higher for 3. Real films have rarer and deeper sites, and other defects, than a few small cells do, and their density may differ.", "film_alone": {"atoms_in_a_cell": {"N": 20, "O": 50, "Si": 40}, "density_g_per_cm3": 2.5, "r²SCAN_permittivity_at_Γ_as_a_median_of_three_cells": {"static": 4.71, "optical": 2.55}, "gap_at_Γ_eV": {"r²SCAN": 4.7, "r²SCAN+rVV10": 4.6, "PBEsol": 4.09, "HSE06": 5.65, "DD-PBE0": 7.7}}, "definitions": "An energy of solution is that of moving one atom from its own crystal (orthorhombic (α) Ga, relaxed in each semilocal method on a dense mesh), or from the vacuum, to the lowest site found in a cell. Any electrons go to or from the middle of that method's gap. A real contact sets another Fermi level, and each eV higher adds the charge × 1 eV, so a negative energy needn't mean that the metal dissolves. A charge is the whole cell's, and needn't be the guest's oxidation state. Its images are corrected by Kumagai and Oba's scheme. Charges from 0 to +3 were tried. A learned potential relaxed over 100 starts in a cell, in its voids and its bonds, and at each charge r²SCAN relaxed the lowest few and some others. The guest replaces no atom, so a slow reaction with the film could end lower. A charge has values only if r²SCAN leaves no loose electron, hole or spin in the film in at least half of the cells, though the film's own bonds may take up or give a pair of electrons. A level under 0 or over the gap lies in a band. Two of the film's atoms count as bonded up to 0.33 Å over their covalent radii's sum, unless both are Si, Ge, B or P and they share two or more N, O or C neighbours. A bond is listed as broken or made only if their distance also changes by over 0.5 Å, and a metal's contacts with metals, Si or Ge aren't listed.", "stablest_charge_at_mid-gap": {"r²SCAN": "+1", "r²SCAN+rVV10": "+1", "PBEsol": "+1", "HSE06": "+1", "DD-PBE0": "+1"}, "its_mean_energy_of_solution_eV": {"from_its_crystal": {"r²SCAN": 0.89, "r²SCAN+rVV10": 0.74, "PBEsol": 1.0}, "from_the_free_atom": {"r²SCAN": -1.95, "r²SCAN+rVV10": -2.29, "PBEsol": -2.06, "HSE06": -1.86, "DD-PBE0": -2.08}}, "references'_moments_μB": {"the_free_atom": 1.0}, "mean_charge_levels_over_the_valence_edge_eV": {"r²SCAN": {"+3/+2": -0.19, "+2/+1": 0.25}, "r²SCAN+rVV10": {"+3/+2": -0.19, "+2/+1": 0.28}, "PBEsol": {"+3/+2": -0.21, "+2/+1": 0.06}, "HSE06": {"+3/+2": 0.55, "+2/+1": 0.83}, "DD-PBE0": {"+3/+2": 1.64, "+2/+1": 1.99}}, "methods_agree_on": {"the_stablest_charge": true, "the_sign_from_its_crystal": true, "the_sign_from_the_free_atom": true}, "by_charge": {"+1": {"mean_from_its_crystal_eV": {"r²SCAN": 0.89, "r²SCAN+rVV10": 0.74, "PBEsol": 1.0}, "mean_from_the_free_atom_eV": {"r²SCAN": -1.95, "r²SCAN+rVV10": -2.29, "PBEsol": -2.06, "HSE06": -1.86, "DD-PBE0": -2.08}, "r²SCAN_lowest_sites": {"cell 1": {"from_its_crystal_eV": 0.8, "charge_correction_in_that_eV": 0.32, "film's_bonds_changed": {"broken": {"Si–N": 1}, "made": {"Si–O": 1}}, "neighbours_Å": "N 2.04", "guest's_Bader_charge_e": 0.74, "cell's_moment_μB": 0, "highest_filled_level": {"over_the_film's_valence_edge_eV": 0.32, "share_on_the_guest": 0.54}, "atoms_within_3.6_Å_of_the_guest_xyz": "N -1.16 -1.39 0.93; O -0.49 0.39 2.65; N -0.30 -1.42 -2.52; Si -1.11 -1.11 2.60; O 2.00 2.21 1.10; N -1.47 1.46 -2.47; O 2.37 -1.69 -1.71; Si -2.28 -2.48 0.31; O -2.95 1.67 -0.29; Si -1.00 -0.03 -3.29; N 3.52 0.45 -0.33"}, "cell 2": {"from_its_crystal_eV": 0.98, "charge_correction_in_that_eV": 0.31, "film's_bonds_changed": {"broken": {"Si–N": 1, "Si–O": 1}}, "neighbours_Å": "O 1.80, N 1.86, Si 2.33", "guest's_Bader_charge_e": 1.13, "cell's_moment_μB": 0, "atoms_within_3.6_Å_of_the_guest_xyz": "O -0.07 -1.67 0.67; N -1.53 0.30 -1.02; Si 1.27 1.86 0.62; O 2.63 -0.95 1.00; Si -2.67 -0.97 -0.97; O 1.85 1.35 2.02; Si -1.56 1.55 -2.17; O -2.77 -1.56 0.55; O 0.34 3.15 0.95; Si 0.21 -2.82 1.73; O 2.32 2.34 -0.47; O -0.09 1.78 -2.84; O 2.26 -2.25 -1.14"}}}, "+2": {"mean_from_its_crystal_eV": {"r²SCAN": 2.99, "r²SCAN+rVV10": 2.77, "PBEsol": 2.99}, "mean_from_the_free_atom_eV": {"r²SCAN": 0.16, "r²SCAN+rVV10": -0.26, "PBEsol": -0.07, "HSE06": 0.14, "DD-PBE0": -0.22}, "r²SCAN_lowest_sites": {"cell 1": {"from_its_crystal_eV": 2.91, "charge_correction_in_that_eV": 1.25, "film's_bonds_changed": {"broken": {"Si–N": 1}, "made": {"Si–O": 1}}, "neighbours_Å": "N 1.87, N 2.15", "guest's_Bader_charge_e": 1.21, "cell's_moment_μB": 1.0, "guest's_Hirshfeld_moment_μB": 0.61, "highest_filled_level": {"over_the_film's_valence_edge_eV": -1.05, "share_on_the_guest": 0.48}, "lowest_empty_level": {"over_the_film's_valence_edge_eV": 0.65, "share_on_the_guest": 0.57}, "atoms_within_3.6_Å_of_the_guest_xyz": "N -0.98 -0.97 1.26; N -0.17 -0.90 -1.95; Si -0.88 0.46 -2.87; N -1.30 1.90 -1.99; O 2.50 -1.22 -1.28; Si -2.18 -2.06 0.71; O -0.33 0.86 3.02; Si -0.95 -0.62 2.98; Si 1.37 -1.89 -2.23; Si -1.00 -2.49 -2.11; N -2.21 -2.57 -0.92; O -2.82 2.12 0.16"}, "cell 2": {"from_its_crystal_eV": 3.08, "charge_correction_in_that_eV": 1.29, "film's_bonds_changed": {"broken": {"Si–N": 2, "Si–O": 1}, "made": {"Si–O": 2}}, "neighbours_Å": "N 1.79, N 1.82, N 2.10, O 2.30", "guest's_Bader_charge_e": 1.73, "cell's_moment_μB": 1.0, "atoms_within_3.6_Å_of_the_guest_xyz": "N -1.78 0.22 0.02; N 1.53 -0.96 0.19; N 0.54 1.72 -1.08; O 0.43 0.09 2.26; Si 2.01 -0.12 1.63; Si -2.33 0.22 -1.58; O -1.10 0.54 -2.61; Si 0.46 1.08 -2.73; Si 1.87 2.42 -0.10; O 1.62 -0.03 -2.67; Si -2.81 0.47 1.38; N 2.56 1.54 1.25; Si 2.28 -2.16 -0.85; Si -0.31 3.30 -0.96; Si -0.64 0.23 3.52"}}}, "+3": {"mean_from_its_crystal_eV": {"r²SCAN": 5.53, "r²SCAN+rVV10": 5.26, "PBEsol": 5.25}, "mean_from_the_free_atom_eV": {"r²SCAN": 2.69, "r²SCAN+rVV10": 2.23, "PBEsol": 2.18, "HSE06": 2.41, "DD-PBE0": 1.99}, "r²SCAN_lowest_sites": {"cell 1": {"from_its_crystal_eV": 5.92, "charge_correction_in_that_eV": 2.79, "film's_bonds_changed": {"broken": {"Si–N": 1}, "made": {"Si–O": 1}}, "neighbours_Å": "N 1.84, N 2.06, N 2.10", "guest's_Bader_charge_e": 1.68, "cell's_moment_μB": 0, "lowest_empty_level": {"over_the_film's_valence_edge_eV": 0.29, "share_on_the_guest": 0.49}, "atoms_within_3.6_Å_of_the_guest_xyz": "N -0.35 -1.04 1.49; N 0.52 -1.14 -1.63; N -0.48 1.44 -1.44; Si -0.15 0.13 -2.66; O -2.07 1.79 0.54; Si -1.48 -2.28 1.04; Si -2.23 1.82 -1.09; N -1.49 -2.80 -0.59; Si -0.28 -2.77 -1.78; Si -0.26 -0.80 3.27; O 0.35 0.68 3.37; O -3.11 0.52 -1.51; Si 2.11 -2.14 -1.86"}, "cell 2": {"from_its_crystal_eV": 5.13, "charge_correction_in_that_eV": 2.8, "film's_bonds_changed": {"broken": {"Si–N": 2, "Si–O": 1}, "made": {"Si–O": 2}}, "neighbours_Å": "N 1.79, N 1.83, N 2.10, O 2.29", "guest's_Bader_charge_e": 1.74, "cell's_moment_μB": 0, "atoms_within_3.6_Å_of_the_guest_xyz": "N -1.77 0.25 0.02; N 1.53 -0.99 0.20; N 0.55 1.71 -1.09; O 0.45 0.10 2.24; Si 2.02 -0.09 1.62; Si -2.32 0.25 -1.59; O -1.09 0.56 -2.62; Si 0.47 1.09 -2.75; Si 1.89 2.41 -0.12; O 1.64 -0.02 -2.67; Si -2.80 0.51 1.38; Si 2.28 -2.11 -0.91; N 2.58 1.54 1.23; Si -0.30 3.30 -0.98; Si -0.62 0.25 3.51"}}}}, "charges_with_no_value": {"0": "In r²SCAN much of the spin lies in the film, away from the guest, in most or all of the cells."}, "notes_on_the_results": {"doubts": ["The search found the cell lower at mid-gap at charge 0, which has no value.", "At charge +2 in cell 2, in r²SCAN, r²SCAN+rVV10, PBEsol, HSE06 and DD-PBE0, much of the spin lies in the film, away from the guest."]}, "run_times": ["the guest's starting places, by geometry alone, 2 runs: 9 to 10 s each on 4 vCPUs (AMD EPYC).", "relaxations with a learned potential, and not DFT, 16 runs (111 atoms): 5 to 25 s each on one shared H100.", "relaxations at each charge, in r²SCAN at the searches' cutoff, in our DFT code, 2 runs (111 atoms): 977 to 1,992 s each on 8 vCPUs (AMD EPYC, AMD EPYC 9755).", "single points in r²SCAN, then r²SCAN+rVV10, then PBEsol, with the search for lower states, in our DFT code, 10 runs (110 to 111 atoms): 59 to 1,027 s each on 8 vCPUs (AMD EPYC, Intel Xeon).", "single points in HSE06, then DD-PBE0, with the search for lower states, in our DFT code, 2 runs (110 atoms): 13 s each on one H200.", "single points in HSE06, then DD-PBE0, with the search for lower states, in our DFT code, 8 runs (111 atoms): 14 to 29 s each on one H100.", "relaxations of the film with the guest taken out, in r²SCAN at the searches' cutoff, in our DFT code, 2 runs (110 atoms): 299 to 1,474 s each on 4 vCPUs (AMD EPYC, Intel Xeon).", "relaxations at each charge, in r²SCAN at the searches' cutoff, in our DFT code (111 atoms): 163 s on 4 vCPUs (AMD EPYC).", "single points in r²SCAN, with the search for lower states, in our DFT code (110 atoms): 99 s on 8 vCPUs (AMD EPYC).", "the free atom in r²SCAN, in our DFT code (1 atoms): 166 s on 8 vCPUs (AMD EPYC).", "the free atom in r²SCAN+rVV10, in our DFT code (1 atoms): 173 s on 8 vCPUs (AMD EPYC).", "the free atom in PBEsol, in our DFT code (1 atoms): 154 s on 8 vCPUs (AMD EPYC).", "the free atom in HSE06, in our DFT code (1 atoms): 164 s on 8 vCPUs (AMD EPYC).", "the free atom in DD-PBE0, in our DFT code (1 atoms): 528 s on 8 vCPUs (Intel Xeon).", "the guest's own crystal, relaxed in r²SCAN, in our DFT code (4 atoms): 36 s on 8 vCPUs (AMD EPYC).", "the guest's own crystal, relaxed in r²SCAN+rVV10, in our DFT code (4 atoms): 31 s on 8 vCPUs (AMD EPYC).", "the guest's own crystal, relaxed in PBEsol, in our DFT code (4 atoms): 22 s on 8 vCPUs (AMD EPYC)."]}